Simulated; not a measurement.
{"formula": "PtCu5Zn6", "space_group": "Immm", "property": "optical response and colour of a metal", "method": {"name": "r²SCAN", "program": "dft", "known_error": "In our tests on 21 metals, its reflectance near 633 nm missed the measured one by 4 percentage points in the median, but by 19 to 28 in copper, TiN and AuAl₂, and in an earlier test by 38 in VN."}, "notes": ["The spectrum is that of independent particles, without local fields or spin–orbit coupling. The free electrons' damping isn't calculated, but taken as 0.1 eV. The transitions between bands are smeared by 0.1 eV, and their lifetimes, which would smooth peaks and dips, are left out.", "A reflectance is a flat surface's at normal incidence, and the colour is that of its mirror reflection in daylight. They and ε are means over polarisations. The film is free-standing and has that mean ε, and the sunlight is AM1.5G. The sphere is far smaller than the wavelength, and a value for a range is a mean over photon energy. The dip is the lowest clear local minimum from 390 to 750 nm, and its place is only rough.", "r²SCAN puts the filled d bands of Cu too high, so any transitions from them begin too low, in a true metal by some tenths of an eV.", "The lowest plasmon is taken as the first energy at which ε₁ rises through zero with an ε₂ under 2, or under 5 if that zero is sharp. The strongest peak of energy loss can lie far higher. Over 8 eV ε₁ often grazes zero, so the plasmon can be many eV wide, and another zero could have counted. Its energy hasn't been tested against measurement."], "structure": {"cell": {"a": 3.944, "b": 6.559, "c": 11.874}, "sites": [["Pt", "2a", 0, 0, 0], ["Cu", "2d", 0.5, 0, 0.5], ["Cu", "4i", 0, 0, 0.3294], ["Cu", "4j", 0.5, 0, 0.1676], ["Zn", "4h", 0, 0.2397, 0.5], ["Zn", "8l", 0, 0.2552, 0.1682]], "relaxed_in": "r²SCAN", "starting_structure": "a calculated one from the Alexandria database"}, "values": {"unscreened_plasma_energy_of_free_electrons_eV": 7.31, "least_unscreened_plasma_energy_over_polarisations_eV": 6.69, "polarisation_of_plasmon_and_onset": "along a", "lowest_plasmon_eV": 13.56, "interband_onset_eV": null, "reflectance_percent": {"450 nm": 44, "550 nm": 76, "633 nm": 90, "650 nm": 90}, "permittivity_at_633_nm": {"ε1": -16, "ε2": 3.8}, "dip_in_reflectance": {"wavelength_nm": 470, "reflectance_percent": 44}, "interband_ε2": {"0.5 eV": 181, "0.75 eV": 53, "1 eV": 22, "1.25 eV": 11, "1.5 eV": 6.3, "2 eV": 3.0, "3 eV": 9.5, "5 eV": 6.2}, "plasmonic_quality_−ε1/ε2_at_633_nm": 4.2, "colour_CIELAB": {"L*": 89, "a*": 6, "b*": 28, "C*": 28}, "sunlight_absorbed_by_an_opaque_piece_percent": 19, "daylight_through_a_10_nm_film_percent": 54, "width_of_hyperbolic_range_eV": 0.0, "absorption_of_a_small_sphere_in_water_um2_per_um3": {"400 to 700 nm": 27, "700 to 1350 nm": 0.99}, "mean_interband_ε2_from_800_to_2500_nm": 40}, "ground_state": {"method": "r²SCAN", "program": "dft", "energy_above_hull_meV_per_atom": 14, "magnetic_order": "none"}, "notes_on_the_results": {"notes": ["The free electrons' plasma energy is 7.31 eV (7.9 along a, 7.3 along b and 6.7 along c). The plasmon is given for light polarised along a, where the crystal conducts best. With the transitions between bands, the lowest plasmon lies at 13.56 eV, where that polarisation's ε₁ rises through zero and ε₂, with the free electrons' part, is 1.4.", "Up to 8 eV, the mean ε₂ of the transitions between bands has a local peak of 9.5 at 3.1 eV. For light polarised along a, the ε₂ of the transitions between bands is already over 1 at 0.3 eV, the lowest energy that is looked at, so no onset is given. A clear window, in which it stays under 1 just above the plasmon, is looked for only where the plasmon lies under 5 eV.", "At 633 nm, depending on the polarisation, it reflects 90% along a, 91% along b and 89% along c, a contrast of 2 points.", "Between 0.5 and 5 eV, a small sphere of it in water absorbs with its most prominent peak at 2.40 eV, where its cross-section for each volume is 53 μm² per μm³ and ε is −4.3 + 4.3i for the polarisation that absorbs most. By 5 eV that cross-section has risen further, to 85. The sphere's plasmon needs ε₁ near −3.5 and a small ε₂.", "From 3.92 eV to 3.97 eV, ε₁ is negative for one polarisation and positive for another. But to count as hyperbolic it has to be larger in size than ε₂ in both, and no such range is 0.05 eV wide. Within that stretch it comes nearest at 3.96 eV, where ε is −0.32 + 8.8i along a, −4.1 + 8.1i along b and 0.03 + 9.0i along c."]}, "run_times": {"this_property": ["r²SCAN single point with independent-particle optics (12 atoms, 432 k-points, 149 bands, k·p interpolation between the k-points): 3.0 min on 4 vCPUs (AMD EPYC)."]}}